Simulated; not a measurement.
{"series": "HCl splitting across the bonds of amorphous Si₂N₂O", "what_changes": "the bond", "about": "These values are gathered from the members' own records, and the series may have further members that aren't given here. A pair of members is compared in the methods that have both. The methods disagree on it if two put it in opposite orders, each by more than any stated margin, and it's otherwise too close to tell if one is within that margin. Signs are counted likewise. A percentage is null where the mean size is within the margin. Agreement between methods doesn't show that they're right.", "quantities": [{"quantity": "the lowest top over the free gas, in eV", "methods_and_checks": ["Plane-wave PAW DFT in VASP 6.6.1, at Γ, in periodic amorphous cells with no surface, which a learned potential quenched or annealed and DFT relaxed. The learned potential PET-MAD searched the bonds, and r²SCAN+rVV10 repeated a few. The other methods are single points at its structures. A molecule H–Y splits across a bond M–X, to give M–Y and X–H. It reacts, with no second one to help it, and energies have no zero-point term. A top is a path's highest saddle, and its barrier counts from the lowest minimum found before it, inside the film. A lowest value is among the few bonds that DFT repeated, and a typical one is a mean over about three near the potential's median. Energies over the free gas include the strain of making room in a cell of fixed volume, which a surface would spare, and which can outweigh the bonds' own energies in a dense film or for a large molecule. At a metal, Y usually ends among several cations, of which M is only one and needn't be the nearest, so a film's different bonds can give much the same products. In a silicate X may have no second Si, so that the reaction there cuts no bridge between two Si. These reactions missed our thin check against measurements: the lowest energies of reaction were about 1.1 eV (530%) too low, the measured ones lay between our lowest and typical ones, and one of three orders was wrong. In small molecules all four functionals put such tops about 0.2 eV (15%) under CCSD(T)'s, so their agreement doesn't bound the error. A typical value is also unsure by about 0.2 eV (11 to 27%), from the choice of bonds. In films with a metal, a harder search moved values by up to 0.4 eV (about half their size), and a large molecule's typical ones by far more."], "members": [{"member": "Si–N", "note": "Of the 6 bonds studied, the molecule splits at another bond first at 2. By the potential, the molecule splits at another bond first at 4 of 24 random bonds, so it may have easier ways to react. M and X stay bonded.", "r²SCAN+rVV10": 0.37, "r²SCAN": 0.75, "rev-vdW-DF2": 0.43, "PBE0-D3(BJ)": 0.34}, {"member": "Si–O", "note": "Of the 5 bonds studied, the molecule splits at another bond first at 1. By the potential, the molecule splits at another bond first at 4 of 24 random bonds, so it may have easier ways to react. M and X stay bonded.", "r²SCAN+rVV10": 0.33, "r²SCAN": 0.71, "rev-vdW-DF2": 0.39, "PBE0-D3(BJ)": 0.33}], "agreement": {"margin": 0.1, "all methods": {"on_each_member's_sign": {"agree": 2, "disagree": 0}, "on_each_pair's_order": {"agree": 0, "disagree": 0, "too_close_to_tell": 1}}, "r²SCAN against r²SCAN+rVV10": {"on_each_member's_sign": {"agree": 2, "disagree": 0}, "on_each_pair's_order": {"agree": 0, "disagree": 0, "too_close_to_tell": 1}, "mean_difference": 0.38, "mean_absolute_difference_as_percent_of_the_mean_size": 108.6, "mean_absolute_difference_in_changes_between_members_as_percent_of_their_mean_size": null}, "rev-vdW-DF2 against r²SCAN+rVV10": {"on_each_member's_sign": {"agree": 2, "disagree": 0}, "on_each_pair's_order": {"agree": 0, "disagree": 0, "too_close_to_tell": 1}, "mean_difference": 0.06, "mean_absolute_difference_as_percent_of_the_mean_size": 17.1, "mean_absolute_difference_in_changes_between_members_as_percent_of_their_mean_size": null}, "PBE0-D3(BJ) against r²SCAN+rVV10": {"on_each_member's_sign": {"agree": 2, "disagree": 0}, "on_each_pair's_order": {"agree": 0, "disagree": 0, "too_close_to_tell": 1}, "mean_difference": -0.015, "mean_absolute_difference_as_percent_of_the_mean_size": 4.3, "mean_absolute_difference_in_changes_between_members_as_percent_of_their_mean_size": null}}}, {"quantity": "the barrier at the bond with the lowest top, in eV", "methods_and_checks": ["Plane-wave PAW DFT in VASP 6.6.1, at Γ, in periodic amorphous cells with no surface, which a learned potential quenched or annealed and DFT relaxed. The learned potential PET-MAD searched the bonds, and r²SCAN+rVV10 repeated a few. The other methods are single points at its structures. A molecule H–Y splits across a bond M–X, to give M–Y and X–H. It reacts, with no second one to help it, and energies have no zero-point term. A top is a path's highest saddle, and its barrier counts from the lowest minimum found before it, inside the film. A lowest value is among the few bonds that DFT repeated, and a typical one is a mean over about three near the potential's median. Energies over the free gas include the strain of making room in a cell of fixed volume, which a surface would spare, and which can outweigh the bonds' own energies in a dense film or for a large molecule. At a metal, Y usually ends among several cations, of which M is only one and needn't be the nearest, so a film's different bonds can give much the same products. In a silicate X may have no second Si, so that the reaction there cuts no bridge between two Si. These reactions missed our thin check against measurements: the lowest energies of reaction were about 1.1 eV (530%) too low, the measured ones lay between our lowest and typical ones, and one of three orders was wrong. In small molecules all four functionals put such tops about 0.2 eV (15%) under CCSD(T)'s, so their agreement doesn't bound the error. A typical value is also unsure by about 0.2 eV (11 to 27%), from the choice of bonds. In films with a metal, a harder search moved values by up to 0.4 eV (about half their size), and a large molecule's typical ones by far more."], "members": [{"member": "Si–N", "note": "Of the 6 bonds studied, the molecule splits at another bond first at 2. By the potential, the molecule splits at another bond first at 4 of 24 random bonds, so it may have easier ways to react. M and X stay bonded.", "r²SCAN+rVV10": 0.25, "r²SCAN": 0.25, "rev-vdW-DF2": 0.22, "PBE0-D3(BJ)": 0.29}, {"member": "Si–O", "note": "Of the 5 bonds studied, the molecule splits at another bond first at 1. By the potential, the molecule splits at another bond first at 4 of 24 random bonds, so it may have easier ways to react. M and X stay bonded.", "r²SCAN+rVV10": 0.39, "r²SCAN": 0.39, "rev-vdW-DF2": 0.38, "PBE0-D3(BJ)": 0.4}], "agreement": {"margin": 0.1, "all methods": {"on_each_member's_sign": {"agree": 2, "disagree": 0}, "on_each_pair's_order": {"agree": 1, "disagree": 0}}, "r²SCAN against r²SCAN+rVV10": {"on_each_member's_sign": {"agree": 2, "disagree": 0}, "on_each_pair's_order": {"agree": 1, "disagree": 0}, "mean_difference": 0.0, "mean_absolute_difference_as_percent_of_the_mean_size": 0.0, "mean_absolute_difference_in_changes_between_members_as_percent_of_their_mean_size": 0.0}, "rev-vdW-DF2 against r²SCAN+rVV10": {"on_each_member's_sign": {"agree": 2, "disagree": 0}, "on_each_pair's_order": {"agree": 1, "disagree": 0}, "mean_difference": -0.02, "mean_absolute_difference_as_percent_of_the_mean_size": 6.3, "mean_absolute_difference_in_changes_between_members_as_percent_of_their_mean_size": 14.3}, "PBE0-D3(BJ) against r²SCAN+rVV10": {"on_each_member's_sign": {"agree": 2, "disagree": 0}, "on_each_pair's_order": {"agree": 1, "disagree": 0}, "mean_difference": 0.025, "mean_absolute_difference_as_percent_of_the_mean_size": 7.8, "mean_absolute_difference_in_changes_between_members_as_percent_of_their_mean_size": 21.4}}}, {"quantity": "the lowest energy of reaction, in eV", "methods_and_checks": ["Plane-wave PAW DFT in VASP 6.6.1, at Γ, in periodic amorphous cells with no surface, which a learned potential quenched or annealed and DFT relaxed. The learned potential PET-MAD searched the bonds, and r²SCAN+rVV10 repeated a few. The other methods are single points at its structures. A molecule H–Y splits across a bond M–X, to give M–Y and X–H. It reacts, with no second one to help it, and energies have no zero-point term. A top is a path's highest saddle, and its barrier counts from the lowest minimum found before it, inside the film. A lowest value is among the few bonds that DFT repeated, and a typical one is a mean over about three near the potential's median. Energies over the free gas include the strain of making room in a cell of fixed volume, which a surface would spare, and which can outweigh the bonds' own energies in a dense film or for a large molecule. At a metal, Y usually ends among several cations, of which M is only one and needn't be the nearest, so a film's different bonds can give much the same products. In a silicate X may have no second Si, so that the reaction there cuts no bridge between two Si. These reactions missed our thin check against measurements: the lowest energies of reaction were about 1.1 eV (530%) too low, the measured ones lay between our lowest and typical ones, and one of three orders was wrong. In small molecules all four functionals put such tops about 0.2 eV (15%) under CCSD(T)'s, so their agreement doesn't bound the error. A typical value is also unsure by about 0.2 eV (11 to 27%), from the choice of bonds. In films with a metal, a harder search moved values by up to 0.4 eV (about half their size), and a large molecule's typical ones by far more."], "members": [{"member": "Si–N", "r²SCAN+rVV10": -1.31, "r²SCAN": -0.96, "rev-vdW-DF2": -1.03, "PBE0-D3(BJ)": -1.46}, {"member": "Si–O", "note": "M and X stay bonded.", "r²SCAN+rVV10": -0.33, "r²SCAN": 0.04, "rev-vdW-DF2": -0.24, "PBE0-D3(BJ)": -0.4}], "agreement": {"margin": 0.1, "all methods": {"on_each_member's_sign": {"agree": 1, "disagree": 0, "too_close_to_tell": 1}, "on_each_pair's_order": {"agree": 1, "disagree": 0}}, "r²SCAN against r²SCAN+rVV10": {"on_each_member's_sign": {"agree": 1, "disagree": 0, "too_close_to_tell": 1}, "on_each_pair's_order": {"agree": 1, "disagree": 0}, "mean_difference": 0.36, "mean_absolute_difference_as_percent_of_the_mean_size": 43.9, "mean_absolute_difference_in_changes_between_members_as_percent_of_their_mean_size": 2.0}, "rev-vdW-DF2 against r²SCAN+rVV10": {"on_each_member's_sign": {"agree": 2, "disagree": 0}, "on_each_pair's_order": {"agree": 1, "disagree": 0}, "mean_difference": 0.185, "mean_absolute_difference_as_percent_of_the_mean_size": 22.6, "mean_absolute_difference_in_changes_between_members_as_percent_of_their_mean_size": 19.4}, "PBE0-D3(BJ) against r²SCAN+rVV10": {"on_each_member's_sign": {"agree": 2, "disagree": 0}, "on_each_pair's_order": {"agree": 1, "disagree": 0}, "mean_difference": -0.11, "mean_absolute_difference_as_percent_of_the_mean_size": 13.4, "mean_absolute_difference_in_changes_between_members_as_percent_of_their_mean_size": 8.2}}}, {"quantity": "a typical energy of reaction, in eV", "methods_and_checks": ["Plane-wave PAW DFT in VASP 6.6.1, at Γ, in periodic amorphous cells with no surface, which a learned potential quenched or annealed and DFT relaxed. The learned potential PET-MAD searched the bonds, and r²SCAN+rVV10 repeated a few. The other methods are single points at its structures. A molecule H–Y splits across a bond M–X, to give M–Y and X–H. It reacts, with no second one to help it, and energies have no zero-point term. A top is a path's highest saddle, and its barrier counts from the lowest minimum found before it, inside the film. A lowest value is among the few bonds that DFT repeated, and a typical one is a mean over about three near the potential's median. Energies over the free gas include the strain of making room in a cell of fixed volume, which a surface would spare, and which can outweigh the bonds' own energies in a dense film or for a large molecule. At a metal, Y usually ends among several cations, of which M is only one and needn't be the nearest, so a film's different bonds can give much the same products. In a silicate X may have no second Si, so that the reaction there cuts no bridge between two Si. These reactions missed our thin check against measurements: the lowest energies of reaction were about 1.1 eV (530%) too low, the measured ones lay between our lowest and typical ones, and one of three orders was wrong. In small molecules all four functionals put such tops about 0.2 eV (15%) under CCSD(T)'s, so their agreement doesn't bound the error. A typical value is also unsure by about 0.2 eV (11 to 27%), from the choice of bonds. In films with a metal, a harder search moved values by up to 0.4 eV (about half their size), and a large molecule's typical ones by far more."], "members": [{"member": "Si–N", "note": "It's over 3 bonds. The potential found a path of this reaction's own at only 2 of 24 random bonds. M and X stay bonded at 2 of them.", "r²SCAN+rVV10": 1.18, "r²SCAN": 1.55, "rev-vdW-DF2": 1.14, "PBE0-D3(BJ)": 1.02}, {"member": "Si–O", "note": "It's over 3 bonds. The potential found a path of this reaction's own at only 10 of 24 random bonds. M and X stay bonded at 1 of them.", "r²SCAN+rVV10": 1.42, "r²SCAN": 1.79, "rev-vdW-DF2": 1.37, "PBE0-D3(BJ)": 1.28}], "agreement": {"margin": 0.1, "all methods": {"on_each_member's_sign": {"agree": 2, "disagree": 0}, "on_each_pair's_order": {"agree": 1, "disagree": 0}}, "r²SCAN against r²SCAN+rVV10": {"on_each_member's_sign": {"agree": 2, "disagree": 0}, "on_each_pair's_order": {"agree": 1, "disagree": 0}, "mean_difference": 0.37, "mean_absolute_difference_as_percent_of_the_mean_size": 28.5, "mean_absolute_difference_in_changes_between_members_as_percent_of_their_mean_size": 0.0}, "rev-vdW-DF2 against r²SCAN+rVV10": {"on_each_member's_sign": {"agree": 2, "disagree": 0}, "on_each_pair's_order": {"agree": 1, "disagree": 0}, "mean_difference": -0.045, "mean_absolute_difference_as_percent_of_the_mean_size": 3.5, "mean_absolute_difference_in_changes_between_members_as_percent_of_their_mean_size": 4.2}, "PBE0-D3(BJ) against r²SCAN+rVV10": {"on_each_member's_sign": {"agree": 2, "disagree": 0}, "on_each_pair's_order": {"agree": 1, "disagree": 0}, "mean_difference": -0.15, "mean_absolute_difference_as_percent_of_the_mean_size": 11.5, "mean_absolute_difference_in_changes_between_members_as_percent_of_their_mean_size": 8.3}}}]}